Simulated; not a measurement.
{"formula": "CdBeSe2", "space_group": "Cm", "property": "dielectric response", "method": {"name": "r²SCAN perturbation theory, at 0 K", "program": "dft", "known_error": "In our tests against measurements, in r²SCAN, electronic permittivities of main-group and closed-shell compounds were typically 4% too high (65 crystals), and static ones under 20 were 4% off (85, mostly measured at room temperature)."}, "notes": ["The indices and the reflectance, at normal incidence, hold well below the gap and above the vibrations, and the polarisability is by Clausius and Mossotti's relation. A single permittivity is a mean over directions, and the single index and the reflectance follow from the mean electronic permittivity. The principal indices are listed lowest first, and the birefringence is their spread.", "Tensors have x along a and y in the plane of a and b, and a Born tensor is that of the atom at its site's listed position, with a row for each direction of the field. An element's sites are numbered in the structure's order.", "The listed frequencies are harmonic, at Γ and transverse, with each degenerate set given once. Stability away from Γ wasn't calculated.", "The static permittivity is for a cell that keeps its shape, so it leaves out any part from a piezoelectric strain.", "The remaining notes are on the crystal's structure and ground state.", "The gap in r²SCAN is typically 20 to 30% too narrow, by our tests."], "caution": "Some of these results are doubtful; see the notes after them.", "values": {"static_permittivity": 9.48, "electronic_permittivity": 6.15, "ionic_permittivity": 3.33, "refractive_index": 2.48, "principal_refractive_indices": [2.45, 2.451, 2.538], "birefringence": 0.087, "reflectance_below_the_gap": 0.181, "electronic_polarisability_Å3_per_formula_unit": 13.5, "static_permittivity_tensor": [[9.22, 0, -0.2], [0, 9.85, 0], [-0.2, 0, 9.38]], "electronic_permittivity_tensor": [[6.0, 0, -0.03], [0, 6.01, 0], [-0.03, 0, 6.44]], "born_charges_e": [{"site": "Cd1", "mean": 2.16, "tensor": [[2.11, 0, 0.14], [0, 2.02, 0], [-0.05, 0, 2.35]]}, {"site": "Cd2", "mean": 2.18, "tensor": [[2.17, 0, -0.08], [0, 2.02, 0], [0.19, 0, 2.35]]}, {"site": "Be1", "mean": 1.82, "tensor": [[1.85, 0, -0.22], [0, 1.81, 0], [-0.04, 0, 1.79]]}, {"site": "Be2", "mean": 1.8, "tensor": [[1.8, 0, 0.09], [0, 1.98, 0], [-0.22, 0, 1.62]]}, {"site": "Se1", "mean": -1.96, "tensor": [[-1.72, 0, -0.04], [0, -2.21, 0], [-0.15, 0, -1.96]]}, {"site": "Se2", "mean": -2.05, "tensor": [[-1.92, 0, 0.09], [0, -1.77, 0], [0.19, 0, -2.44]]}, {"site": "Se3", "mean": -2.01, "tensor": [[-2.28, 0, 0.14], [0, -1.76, 0], [0.16, 0, -2.0]]}, {"site": "Se4", "mean": -1.94, "tensor": [[-2.02, 0, -0.13], [0, -2.09, 0], [-0.08, 0, -1.71]]}], "infrared_active_frequencies_cm-1": [40, 54, 73, 81, 104, 105, 152, 173, 175, 176, 185, 188, 198, 199, 209, 357, 385, 438, 466, 486, 494], "permittivity_that_each_adds": [0.0, 0.02, 0.38, 0.05, 0.37, 0.0, 0.37, 0.08, 0.29, 0.0, 0.07, 0.06, 0.24, 0.05, 0.05, 0.17, 0.44, 0.26, 0.23, 0.14, 0.07], "other_optical_frequencies_cm-1": [], "highest_polar_longitudinal_frequency_cm-1": 516}, "structure": {"cell": {"a": 13.064, "b": 3.915, "c": 7.059, "beta": 98.6}, "sites": [["Cd", "2a", 0, 0, 0], ["Cd", "2a", 0.2383, 0, 0.7205], ["Be", "2a", 0.4878, 0, 0.471], ["Be", "2a", 0.7481, 0, 0.2425], ["Se", "2a", 0.2039, 0, 0.0798], ["Se", "2a", 0.4415, 0, 0.7605], ["Se", "2a", 0.6611, 0, 0.4945], ["Se", "2a", 0.9221, 0, 0.3238]], "relaxed_in": "r²SCAN", "starting_structure": "a calculated one from the Alexandria database"}, "ground_state": {"method": "r²SCAN", "program": "dft", "energy_above_hull_meV_per_atom": 55, "magnetic_order": "none"}, "notes_on_the_results": {"notes": ["The k-mesh may be coarse for the vibrations. It wasn't refined further, since a small error in their forces would change the static permittivity by under 4%.", "Of the 3.33 that the ions add to the mean permittivity, 0.44 comes from the vibration at 385 cm⁻¹ (kinetic energy 92% Be), 0.38 from that at 73 cm⁻¹ (62% Se and 33% Cd) and 0.37 from that at 152 cm⁻¹ (55% Se and 44% Cd). The polar vibrations' mean frequency, weighted by what each adds and taken over inverse squares, is 144 cm⁻¹. That leaves out those under 73 cm⁻¹, which together add only 0.02.", "The lowest optical vibration's kinetic energy is 68% Cd and 32% Se, and the highest one's 98% Be."]}, "run_times": {"this_property": ["r²SCAN DFPT Γ-point phonons, permittivity and Born charges with their ground state (8 atoms, 80 k-points, 270-point k-mesh for the density and further k-points of its own for the field's response): 95 s on 16 vCPUs (Intel Xeon)."]}}